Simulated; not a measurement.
{"formula": "LuBiO3", "space_group": "C2/c", "property": "electronic permittivity and Born charges", "method": {"name": "HSE06 perturbation theory, with the ions held, on the structure from r²SCAN", "program": "dft", "known_error": "In our tests of HSE06 on 19 crystals without moments, the electronic permittivity was typically 2% from the measured one, and at worst 35% too low."}, "notes": ["The indices and the reflectance, at normal incidence, hold well below the gap and above the vibrations, and the polarisability is by Clausius and Mossotti's relation. A single permittivity is a mean over directions, and the single index and the reflectance follow from the mean electronic permittivity. The principal indices are listed lowest first, and the birefringence is their spread.", "Tensors have x along a and y in the plane of a and b, and a Born tensor is that of the atom at its site's listed position, with a row for each direction of the field. An element's sites are numbered in the structure's order.", "The structure's stability wasn't tested in HSE06.", "The values leave out spin–orbit coupling.", "The remaining notes are on the crystal's structure and ground state.", "With spin–orbit coupling a gap in r²SCAN is usually too narrow, so it needn't be nearer the real one than the gap without."], "values": {"electronic_permittivity": 4.38, "refractive_index": 2.09, "principal_refractive_indices": [2.037, 2.108, 2.131], "birefringence": 0.094, "reflectance_below_the_gap": 0.125, "electronic_polarisability_Å3_per_formula_unit": 9.8, "electronic_permittivity_tensor": [[4.47, 0, 0.04], [0, 4.15, 0], [0.04, 0, 4.51]], "born_charges_e": [{"site": "Lu1", "mean": 3.9, "tensor": [[3.3, 0.86, -0.52], [0.95, 3.92, -0.15], [-0.02, 0.3, 4.46]]}, {"site": "Lu2", "mean": 3.74, "tensor": [[4.31, 0, 0.49], [0, 3.52, 0], [-0.14, 0, 3.38]]}, {"site": "Bi", "mean": 3.63, "tensor": [[3.78, 0.43, 0.16], [0.44, 3.14, 0.09], [0.17, 0.2, 3.98]]}, {"site": "O1", "mean": -2.5, "tensor": [[-2.55, 0.33, 0], [-0.08, -2.25, 0.14], [0.03, 0.44, -2.7]]}, {"site": "O2", "mean": -2.47, "tensor": [[-1.94, -0.43, 0.15], [-0.23, -2.19, -0.2], [0.15, 0, -3.3]]}, {"site": "O3", "mean": -2.47, "tensor": [[-3.1, 0.13, -0.3], [-0.29, -2.42, -0.42], [-0.27, -0.54, -1.9]]}]}, "structure": {"cell": {"a": 10.25, "b": 6.096, "c": 10.459, "beta": 108.45}, "sites": [["Lu", "4c", 0.25, 0.25, 0], ["Lu", "4e", 0, 0.2497, 0.25], ["Bi", "8f", 0.1362, 0.1689, 0.6347], ["O", "8f", 0.0774, 0.1713, 0.0792], ["O", "8f", 0.1489, 0.0356, 0.8274], ["O", "8f", 0.1673, 0.4593, 0.368]], "relaxed_in": "r²SCAN", "starting_structure": "a calculated one from the Alexandria database"}, "ground_state": {"method": "r²SCAN", "program": "dft", "energy_above_hull_meV_per_atom": 31, "magnetic_order": "none"}, "notes_on_the_results": {"notes": ["The remaining notes are on the crystal's structure and ground state.", "The crystal's relaxation began in space group Cc with 20 atoms in the primitive cell, and ended within 0.03 Å of the higher symmetry of space group C2/c.", "Without spin–orbit coupling, a wide gap in r²SCAN of an oxide of Bi is typically within about 10% of the measured edge of absorption."]}, "run_times": {"this_property": ["HSE06 single point (20 atoms, 15 k-points): 28 s on 16 vCPUs (Intel Xeon).", "HSE06 DFPT permittivity and Born charges with their ground state (20 atoms, 15 k-points, further k-points of its own for the field's response): 3.5 min on 16 vCPUs (Intel Xeon).", "Together these used 63 vCPU-minutes."]}}